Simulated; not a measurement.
{"formula": "Sn2SeS", "space_group": "Pmc2_1", "property": "Pockels effect", "method": {"name": "r²SCAN perturbation theory for χ⁽²⁾, the Raman tensors and the Born charges, and r²SCAN+rVV10 finite displacements for the vibrations at Γ, in a clamped cell at 0 K and at low optical frequency", "program": "The DFT code, with our own scripts for combining those by Veithen, Gonze and Ghosez's formula", "known_error": "In our tests on three crystals whose gaps in r²SCAN are under 1.5 eV, CdSe's r was 0.9 times the measured one, GaAs's 1.4 times, and CuCl's had the wrong sign."}, "notes": ["r is in Voigt's notation, with x, y and z along a, b and c. Symmetry gives the entries that aren't listed, and all change sign in the inverted crystal.", "Each largest value is over all polarisations of the light and directions of the field. The field's sense, which isn't given, is the one that makes r positive, and its parts' signs follow that.", "A field E changes the refractive index n by −n³rE/2.", "Where a cation has a lone pair, as Pb, Bi and Sn can, r²SCAN can greatly overstate the polar distortion, as it did in PbTiO₃ and Sn₂P₂S₆.", "The values leave out spin–orbit coupling."], "caution": "The crystal's structure or ground state is in some doubt; see the notes after the results.", "values": {"largest_r_pm_per_V": 7.39, "largest_n3r_pm_per_V": 384, "largest_n3r_over_the_permittivity_along_the_field_pm_per_V": 12.3, "of_the_largest_r": {"light_polarised": "along c", "field": "along c", "electrons_part_pm_per_V": 0.36, "ions_part_pm_per_V": 7.03, "clamped_permittivity_along_the_field": 31.3, "vibrations_that_give_most": [{"frequency_cm-1": 131, "part_pm_per_V": 6.04, "kinetic_energy": "61% on Se and 37% on Sn"}, {"frequency_cm-1": 38, "part_pm_per_V": 2.66, "kinetic_energy": "77% on Sn and 16% on Se"}]}, "r_pm_per_V": {"r33": -7.39, "r23": -2.34, "r13": -1.12, "r51": -0.95, "r42": -0.95}, "electrons_parts_pm_per_V": {"r33": -0.36, "r23": 0.05, "r13": 0.18, "r51": 0.19, "r42": 0.04}, "ions_parts_pm_per_V": {"r33": -7.03, "r23": -2.38, "r13": -1.3, "r51": -1.14, "r42": -0.99}, "refractive_indices_for_light_polarised": {"along a": 3.842, "along b": 3.59, "along c": 3.73}}, "structure": {"cell": {"a": 4.034, "b": 4.538, "c": 11.339}, "sites": [["Sn", "2a", 0, 0.1071, 0], ["Sn", "2b", 0.5, 0.3547, 0.2362], ["Se", "2a", 0, 0.2367, 0.7602], ["S", "2b", 0.5, 0.2631, 0.4642]], "relaxed_in": "r²SCAN+rVV10", "starting_structure": "a calculated one from the Materials Project"}, "ground_state": {"method": "r²SCAN+rVV10", "program": "dft", "energy_above_hull_meV_per_atom": 5, "magnetic_order": "none"}, "notes_on_the_results": {"notes": ["The electrons' response keeps r²SCAN's own gap, which is about 1.0 eV on its k-mesh, though a mesh can miss the band edges. The cell is clamped, as above its acoustic resonances, so the part that a piezoelectric strain adds is left out.", "The product n³r is largest for about the same light and field as r.", "The ratio of n³r to the clamped permittivity along the field is largest for about the same light and field as r.", "The remaining notes are on the crystal's structure and ground state.", "At its size, the gap in r²SCAN+rVV10 is typically 20 to 40% too narrow, by our tests, and can be under half the real one."]}, "run_times": {"this_property": ["r²SCAN DFPT Raman tensors and χ⁽²⁾ with their ground state (8 atoms, 60 k-points, 780-point k-mesh for the density and further k-points of its own for the field's response): 21 min on 16 vCPUs (Intel Xeon).", "r²SCAN+rVV10 finite-difference Γ-point phonons with their ground state (8 atoms, 100 k-points): 1.8 min on 4 vCPUs (AMD EPYC 9R45).", "r²SCAN DFPT permittivity and Born charges with their ground state (8 atoms, 100 k-points, 440-point k-mesh for the density and further k-points of its own for the field's response): 4.7 min on 4 vCPUs (AMD EPYC).", "Together these used 6.1 vCPU-hours."]}}